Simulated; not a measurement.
{"formula": "TaNb4Au", "space_group": "P2/m", "property": "plasma frequency and Fermi velocity", "method": {"name": "r²SCAN", "program": "The DFT code and BoltzTraP2 26.3.1", "known_error": "In our tests on 28 metals, its plasma frequencies missed the measured ones by 13% in the median and were mostly too high, most of all in the magnets Fe and FeSn, at 1.7 and 2.6 times the measured."}, "notes": ["BoltzTraP2 interpolated the bands from 3856 irreducible k-points. The sums over the Fermi surface are at 300 K, without spin–orbit coupling. The plasma frequency is Drude's, unscreened. All electrons are taken to have one mean free path λ, which isn't calculated. Correlations that make electrons heavier are left out."], "structure": {"cell": {"a": 2.755, "b": 4.785, "c": 8.096, "beta": 90.14}, "sites": [["Ta", "1a", 0, 0, 0], ["Nb", "2m", 0.3625, 0, 0.3304], ["Nb", "2n", 0.3363, 0.5, 0.8356], ["Au", "1f", 0, 0.5, 0.5]], "relaxed_in": "r²SCAN", "starting_structure": "a calculated one from the Alexandria database"}, "values": {"plasma_frequency_eV": 4.95, "rms_fermi_velocity_1e5_m_per_s": 4.11, "resistivity_times_mean_free_path_1e-16_ohm_m2": 9.2, "lowest_plasma_frequency_eV": 4.27, "highest_plasma_frequency_eV": 5.78, "resistivity_times_mean_free_path_along_best_axis_1e-16_ohm_m2": 7.05, "resistivity_times_mean_free_path_along_worst_axis_1e-16_ohm_m2": 11.8}, "ground_state": {"method": "r²SCAN", "program": "dft", "energy_above_hull_meV_per_atom": 75, "magnetic_order": "none"}, "notes_on_the_results": {"notes": ["The plasma frequency is 5.78 eV along a, 4.68 along c and 4.27 along b, with a root mean square of 4.95. On their own k-mesh, these sums have 0.99 states per eV and atom at the Fermi level.", "The resistivity times λ is 7.05 × 10⁻¹⁶ Ω m² at 4° from the normal to the bc plane, 10.0 at 4° from c and 11.8 along b, with a harmonic mean of 9.20."]}, "run_times": {"this_property": ["r²SCAN single point with band energies (6 atoms, 384 k-points, bands at 194 k-points): 11 s on 4 vCPUs (AMD EPYC).", "r²SCAN single point with band energies, 7 runs (6 atoms, 384 k-points): from 11 s (bands at 520 k-points) to 28 s (bands at 1,928 k-points) on 16 vCPUs (AMD EPYC), summing to 1.8 min.", "BoltzTraP2, band interpolation and Boltzmann transport, 3 runs (6 atoms, 6 bands): from 5 s (194 irreducible k-points) to 16 s (1,388 irreducible k-points) on 4 vCPUs (AMD EPYC), summing to 28 s.", "BoltzTraP2, band interpolation and Boltzmann transport (6 atoms, 6 bands, 3,856 irreducible k-points): 1.8 min on 32 vCPUs (AMD EPYC).", "Together these used 89 vCPU-minutes."]}}